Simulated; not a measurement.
{"formula": "ZrTi3Fe2", "space_group": "P4/mmm", "property": "plasma frequency and Fermi velocity", "method": {"name": "r²SCAN", "program": "The DFT code and BoltzTraP2 26.3.1", "known_error": "In our tests on 28 metals, its plasma frequencies missed the measured ones by 13% in the median and were mostly too high, most of all in the magnets Fe and FeSn, at 1.7 and 2.6 times the measured."}, "notes": ["BoltzTraP2 interpolated the bands from 216 irreducible k-points. The sums over the Fermi surface are at 300 K, without spin–orbit coupling. The plasma frequency is Drude's, unscreened. All electrons are taken to have one mean free path λ, which isn't calculated. Correlations that make electrons heavier are left out.", "These are the figures of the magnetic order that is given, and can change much with that order.", "The remaining notes are on the crystal's structure and ground state.", "r²SCAN puts the magnetic metals Cr, Fe and Co too low in energy beside many of their compounds, so one that has been made can seem unstable, most of all where that element is among its competing phases.", "r²SCAN can give a metal moments that are too large, or that the real one lacks, and can choose the wrong order."], "structure": {"cell": {"a": 3.036, "c": 10.119}, "sites": [["Zr", "1a", 0, 0, 0], ["Ti", "1d", 0.5, 0.5, 0.5], ["Ti", "2h", 0.5, 0.5, 0.2149], ["Fe", "2g", 0, 0, 0.3521]], "relaxed_in": "r²SCAN", "starting_structure": "a calculated one from the Alexandria database"}, "values": {"plasma_frequency_eV": 3.79, "rms_fermi_velocity_1e5_m_per_s": 3.09, "resistivity_times_mean_free_path_1e-16_ohm_m2": 11.4, "lowest_plasma_frequency_eV": 2.56, "highest_plasma_frequency_eV": 4.27, "resistivity_times_mean_free_path_along_best_axis_1e-16_ohm_m2": 9.06, "resistivity_times_mean_free_path_along_worst_axis_1e-16_ohm_m2": 23.8, "spin_polarisation_of_current_percent": 31}, "ground_state": {"method": "r²SCAN", "program": "dft", "energy_above_hull_meV_per_atom": 58, "magnetic_order": "ferrimagnetic"}, "notes_on_the_results": {"notes": ["The plasma frequency is 4.27 eV in the ab plane and 2.56 along c, with a root mean square of 3.79.", "The resistivity times λ is 9.06 × 10⁻¹⁶ Ω m² in the ab plane and 23.8 along c, with a harmonic mean of 11.4.", "The mean plasma frequency is 3.07 eV for the majority spin and 2.22 eV for the minority spin, which add in squares. In these sums the two spins have 0.45 and 0.44 states per eV and atom, with root-mean-square velocities of 3.51 and 2.57 × 10⁵ m/s. With one relaxation time, the current's spin polarisation is 31%, in favour of the majority spin."]}, "run_times": {"this_property": ["r²SCAN single point with band energies (6 atoms, 1,024 k-points, bands at 84 k-points, spin-polarised): 59 s on 4 vCPUs (Intel Xeon).", "r²SCAN single point with band energies, 2 runs (6 atoms, 1,024 k-points, spin-polarised): 13 s (bands at 320 k-points) and 15 s (bands at 216 k-points) on 16 vCPUs.", "BoltzTraP2, band interpolation and Boltzmann transport, 2 runs (6 atoms, 16 bands): 7 s (84 irreducible k-points) and 8 s (216 irreducible k-points) on 4 vCPUs (Intel Xeon).", "Together these used 12 vCPU-minutes."]}}